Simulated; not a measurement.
{"formula": "BaGd2NiO5", "space_group": "Immm", "property": "band gap and magnetic moments under pressure", "method": {"name": "r²SCAN+U (U = 2.4 eV on Ni), from cells of slightly less and more volume with the shape and atoms relaxed, at 0 K", "program": "dft", "known_error": "In our tests of r²SCAN on nine mostly stiff crystals without moments, the gap's dE/d ln V was on average 1.0 eV from the measured one and its dE/dP 7 meV per GPa, though a soft crystal's error per GPa can be many times that, and those tests say nothing of a magnet's slopes."}, "notes": ["The remaining notes are on the crystal's structure and ground state.", "In our tests on oxides, the gap in r²SCAN with a U missed measured ones by 0.5 eV on average, and was about as often too wide as too narrow.", "r²SCAN+U can choose the wrong magnetic order, or give one to a crystal that really has none."], "structure": {"cell": {"a": 3.799, "b": 5.823, "c": 11.474}, "sites": [["Ba", "2a", 0, 0, 0], ["Gd", "4j", 0.5, 0, 0.2969], ["Ni", "2c", 0.5, 0.5, 0], ["O", "2d", 0.5, 0, 0.5], ["O", "8l", 0, 0.2408, 0.3527]], "relaxed_in": "r²SCAN+U (U = 2.4 eV on Ni)", "starting_structure": "a measured one from the Crystallography Open Database"}, "values": {"gap_slope_with_pressure_meV_per_GPa": -30.1, "gap_slope_with_log_volume_eV": 4.19, "least_direct_gap_slope_with_log_volume_eV": 3.33, "log_moment_slope_with_log_volume": 0.02, "hydrostatic_bulk_modulus_GPa": 139}, "ground_state": {"method": "r²SCAN+U", "program": "dft", "energy_above_hull_meV_per_atom": 0, "band_gap_eV": 2.64, "magnetic_order": "antiferromagnetic"}, "notes_on_the_results": {"notes": ["With 2% less and more volume (steps of 0.02 in ln V), and the shape and atoms relaxed, in the same magnetic order, the pressure changes by +2.90 and −2.66 GPa, which is a bulk modulus of 139 GPa. Each 1% of volume changes a by 0.30%, b by 0.37% and c by 0.33%.", "The r²SCAN+U gap changes by −87 meV when squeezed and by +81 meV when stretched, so dE/d ln V is 4.19 eV and dE/dP is −30.1 meV per GPa.", "The least direct gap changes by −69 meV when squeezed and by +64 meV when stretched, so its dE/d ln V is 3.33 eV and its dE/dP is −24.0 meV per GPa.", "The integral of the spin density's size, which is 1.78 μB per atom, changes by −0.04% when squeezed and by +0.04% when stretched, so d ln m/d ln V is 0.02."]}, "run_times": {"this_property": ["r²SCAN+U relaxation in a fixed cell, 7 runs (18 atoms, 180 k-points, spin-polarised): from 26 s (2 steps) to 46 s (4 steps) on 16 vCPUs (AMD EPYC), summing to 4.4 min.", "r²SCAN+U single point with band energies, 3 runs (18 atoms, 180 k-points, bands at 48 k-points, spin-polarised): 26 to 29 s each on 16 vCPUs (AMD EPYC), summing to 82 s.", "Together these used 93 vCPU-minutes."]}}